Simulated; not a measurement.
{"series": "On β-ZrF₄(100) with one added ZrF₄ unit, a compound of Al hands one Cl to one Zr atom, and leaves with one of the surface's halogen atoms", "what_changes": "the ligands that stay", "about": "These values are gathered from the members' own records, and the series may have further members that aren't given here. A pair of members is compared in the methods that have both. The methods disagree on it if two put it in opposite orders, each by more than any stated margin, and it's otherwise too close to tell if one is within that margin. Signs are counted likewise. A percentage is null where the mean size is within the margin. Agreement between methods doesn't show that they're right.", "quantities": [{"quantity": "the largest rise on the whole way from the reactants to the products, any desorption included, in eV", "methods_and_checks": ["A model of a step in thermal atomic layer etching. Materials and reagents are varied systematically, so this pair needn't be a known or workable etch. A star marks what is bound to the surface. Each gas is the one written molecule, though some would condense or form dimers, as those of Al and Ga do strongly. Plane-wave PAW DFT on slabs in the DFT code, with no zero-point terms. A learned potential proposed the structures, r²SCAN+rVV10 converged them, and any other method is a single point on those. This sort missed our check against the temperatures at which chlorosilanes begin to exchange Cl for F on fluoride powders, which tests only an order. Over 14 cases, the path's highest point over the free reagent in r²SCAN+rVV10 put 16 of 22 like pairs (73%) in the measured order, where the mark was 75% and chance gives 50%. No other reagent or sort of surface was tested. Si(CH₃)₄, which doesn't react, lay above SiCl₄ on 5 of the 5 fluorides that have both values, where the mark was 5 of 6. No single step's measured barrier was found. RPBE has no dispersion term, so can put a state that dispersion binds, as it does a large adsorbed molecule, far too high. The methods' agreement is therefore also counted without it. A search with twice the effort and another seed led DFT to a highest saddle or a product over 0.1 eV lower in 8 of 28 repeated cases (by up to 1.19 eV), and to another sort of outcome in 3. On bare oxides alone, it found a lower one in 4 of 7. "], "members": [{"member": "AlCl(CH₃)₂", "note": "F* + AlCl(CH₃)₂ → Cl* + AlF(CH₃)₂. Al goes to a terminal F that isn't bonded to that Zr atom. The Al–F bond is already made at the path's start, and its forming may have a barrier. In r²SCAN+rVV10 this path's own products lie 1.4 eV above the saddle. Its starting surface lies 0.1 eV above its lowest form. In r²SCAN+rVV10 it is the leaving molecule's desorption (with any later settling of the surface), after the exchange, from the most strongly bound state that was found, into which no path was calculated. Along the path alone it's 2.04 eV. It runs up to products 0.2 eV above their lowest form. Its own record lists a doubt.", "r²SCAN+rVV10": 2.49, "HSE06-D3(BJ)": 2.33, "rev-vdW-DF2": 2.01, "RPBE": 0.75, "ωB97M-V": 2.46}, {"member": "AlCl₃", "note": "F* + AlCl₃ → Cl* + AlFCl₂. Al goes to a bridging F of the same Zr atom. In r²SCAN+rVV10 this path's own products lie 1.3 eV above the saddle. Its starting surface lies 0.1 eV above its lowest form. In r²SCAN+rVV10 it is the leaving molecule's desorption (with any later settling of the surface), after the exchange, from the most strongly bound state that was found, into which no path was calculated. Along the path alone it's 2.06 eV. ", "r²SCAN+rVV10": 2.53, "HSE06-D3(BJ)": 2.43, "rev-vdW-DF2": 2.03, "RPBE": 0.94, "ωB97M-V": 2.47}], "agreement": {"margin": 0.03, "all methods but RPBE": {"on_each_member's_sign": {"agree": 2, "disagree": 0}, "on_each_pair's_order": {"agree": 0, "disagree": 0, "too_close_to_tell": 1}}, "all methods": {"on_each_member's_sign": {"agree": 2, "disagree": 0}, "on_each_pair's_order": {"agree": 0, "disagree": 0, "too_close_to_tell": 1}}, "HSE06-D3(BJ) against r²SCAN+rVV10": {"on_each_member's_sign": {"agree": 2, "disagree": 0}, "on_each_pair's_order": {"agree": 1, "disagree": 0}, "mean_difference": -0.13, "mean_absolute_difference_as_percent_of_the_mean_size": 5.2, "mean_absolute_difference_in_changes_between_members_as_percent_of_their_mean_size": 150.0}, "rev-vdW-DF2 against r²SCAN+rVV10": {"on_each_member's_sign": {"agree": 2, "disagree": 0}, "on_each_pair's_order": {"agree": 0, "disagree": 0, "too_close_to_tell": 1}, "mean_difference": -0.49, "mean_absolute_difference_as_percent_of_the_mean_size": 19.5, "mean_absolute_difference_in_changes_between_members_as_percent_of_their_mean_size": 50.0}, "ωB97M-V against r²SCAN+rVV10": {"on_each_member's_sign": {"agree": 2, "disagree": 0}, "on_each_pair's_order": {"agree": 0, "disagree": 0, "too_close_to_tell": 1}, "mean_difference": -0.045, "mean_absolute_difference_as_percent_of_the_mean_size": 1.8, "mean_absolute_difference_in_changes_between_members_as_percent_of_their_mean_size": 75.0}, "RPBE against r²SCAN+rVV10": {"on_each_member's_sign": {"agree": 2, "disagree": 0}, "on_each_pair's_order": {"agree": 1, "disagree": 0}, "mean_difference": -1.67, "mean_absolute_difference_as_percent_of_the_mean_size": 66.3, "mean_absolute_difference_in_changes_between_members_as_percent_of_their_mean_size": 375.0}}}, {"quantity": "the saddle's energy from the gas, in eV", "methods_and_checks": ["A model of a step in thermal atomic layer etching. Materials and reagents are varied systematically, so this pair needn't be a known or workable etch. A star marks what is bound to the surface. Each gas is the one written molecule, though some would condense or form dimers, as those of Al and Ga do strongly. Plane-wave PAW DFT on slabs in the DFT code, with no zero-point terms. A learned potential proposed the structures, r²SCAN+rVV10 converged them, and any other method is a single point on those. This sort missed our check against the temperatures at which chlorosilanes begin to exchange Cl for F on fluoride powders, which tests only an order. Over 14 cases, the path's highest point over the free reagent in r²SCAN+rVV10 put 16 of 22 like pairs (73%) in the measured order, where the mark was 75% and chance gives 50%. No other reagent or sort of surface was tested. Si(CH₃)₄, which doesn't react, lay above SiCl₄ on 5 of the 5 fluorides that have both values, where the mark was 5 of 6. No single step's measured barrier was found. RPBE has no dispersion term, so can put a state that dispersion binds, as it does a large adsorbed molecule, far too high. The methods' agreement is therefore also counted without it. A search with twice the effort and another seed led DFT to a highest saddle or a product over 0.1 eV lower in 8 of 28 repeated cases (by up to 1.19 eV), and to another sort of outcome in 3. On bare oxides alone, it found a lower one in 4 of 7. "], "members": [{"member": "AlCl(CH₃)₂", "note": "F* + AlCl(CH₃)₂ → Cl* + AlF(CH₃)₂. Al goes to a terminal F that isn't bonded to that Zr atom. The Al–F bond is already made at the path's start, and its forming may have a barrier. In r²SCAN+rVV10 this path's own products lie 1.4 eV above the saddle. Its starting surface lies 0.1 eV above its lowest form. Its own record lists a doubt. Its saddle is very loose, or another motion's.", "r²SCAN+rVV10": -1.22, "HSE06-D3(BJ)": -1.21, "rev-vdW-DF2": -1.0, "RPBE": -0.15, "ωB97M-V": -1.16}, {"member": "AlCl₃", "note": "F* + AlCl₃ → Cl* + AlFCl₂. Al goes to a bridging F of the same Zr atom. In r²SCAN+rVV10 this path's own products lie 1.3 eV above the saddle. Its starting surface lies 0.1 eV above its lowest form.", "r²SCAN+rVV10": -1.22, "HSE06-D3(BJ)": -1.05, "rev-vdW-DF2": -0.74, "RPBE": 0.76, "ωB97M-V": -1.12}], "agreement": {"margin": 0.03, "all methods but RPBE": {"on_each_member's_sign": {"agree": 2, "disagree": 0}, "on_each_pair's_order": {"agree": 0, "disagree": 0, "too_close_to_tell": 1}}, "all methods": {"on_each_member's_sign": {"agree": 1, "disagree": 1}, "on_each_pair's_order": {"agree": 0, "disagree": 0, "too_close_to_tell": 1}}, "HSE06-D3(BJ) against r²SCAN+rVV10": {"on_each_member's_sign": {"agree": 2, "disagree": 0}, "on_each_pair's_order": {"agree": 0, "disagree": 0, "too_close_to_tell": 1}, "mean_difference": 0.09, "mean_absolute_difference_as_percent_of_the_mean_size": 7.4, "mean_absolute_difference_in_changes_between_members_as_percent_of_their_mean_size": null}, "rev-vdW-DF2 against r²SCAN+rVV10": {"on_each_member's_sign": {"agree": 2, "disagree": 0}, "on_each_pair's_order": {"agree": 0, "disagree": 0, "too_close_to_tell": 1}, "mean_difference": 0.35, "mean_absolute_difference_as_percent_of_the_mean_size": 28.7, "mean_absolute_difference_in_changes_between_members_as_percent_of_their_mean_size": null}, "ωB97M-V against r²SCAN+rVV10": {"on_each_member's_sign": {"agree": 2, "disagree": 0}, "on_each_pair's_order": {"agree": 0, "disagree": 0, "too_close_to_tell": 1}, "mean_difference": 0.08, "mean_absolute_difference_as_percent_of_the_mean_size": 6.6, "mean_absolute_difference_in_changes_between_members_as_percent_of_their_mean_size": null}, "RPBE against r²SCAN+rVV10": {"on_each_member's_sign": {"agree": 1, "disagree": 1}, "on_each_pair's_order": {"agree": 0, "disagree": 0, "too_close_to_tell": 1}, "mean_difference": 1.52, "mean_absolute_difference_as_percent_of_the_mean_size": 125.0, "mean_absolute_difference_in_changes_between_members_as_percent_of_their_mean_size": null}}}, {"quantity": "the adsorption energy, in eV", "methods_and_checks": ["A model of a step in thermal atomic layer etching. Materials and reagents are varied systematically, so this pair needn't be a known or workable etch. A star marks what is bound to the surface. Each gas is the one written molecule, though some would condense or form dimers, as those of Al and Ga do strongly. Plane-wave PAW DFT on slabs in the DFT code, with no zero-point terms. A learned potential proposed the structures, r²SCAN+rVV10 converged them, and any other method is a single point on those. This sort missed our check against the temperatures at which chlorosilanes begin to exchange Cl for F on fluoride powders, which tests only an order. Over 14 cases, the path's highest point over the free reagent in r²SCAN+rVV10 put 16 of 22 like pairs (73%) in the measured order, where the mark was 75% and chance gives 50%. No other reagent or sort of surface was tested. Si(CH₃)₄, which doesn't react, lay above SiCl₄ on 5 of the 5 fluorides that have both values, where the mark was 5 of 6. No single step's measured barrier was found. RPBE has no dispersion term, so can put a state that dispersion binds, as it does a large adsorbed molecule, far too high. The methods' agreement is therefore also counted without it. A search with twice the effort and another seed led DFT to a highest saddle or a product over 0.1 eV lower in 8 of 28 repeated cases (by up to 1.19 eV), and to another sort of outcome in 3. On bare oxides alone, it found a lower one in 4 of 7. "], "members": [{"member": "AlCl(CH₃)₂", "note": "F* + AlCl(CH₃)₂ → Cl* + AlF(CH₃)₂. The gas is bound as an adduct, by its Al to the surface's F. Its starting surface lies 0.1 eV above its lowest form. Its own record lists a doubt.", "r²SCAN+rVV10": -1.87, "HSE06-D3(BJ)": -1.74, "rev-vdW-DF2": -1.45, "RPBE": -0.09, "ωB97M-V": -1.89}, {"member": "AlCl₃", "note": "F* + AlCl₃ → Cl* + AlFCl₂. The gas is bound as an adduct, by its Al to the surface's F. Its starting surface lies 0.1 eV above its lowest form.", "r²SCAN+rVV10": -1.99, "HSE06-D3(BJ)": -1.85, "rev-vdW-DF2": -1.52, "RPBE": -0.18, "ωB97M-V": -1.97}], "agreement": {"margin": 0.03, "all methods but RPBE": {"on_each_member's_sign": {"agree": 2, "disagree": 0}, "on_each_pair's_order": {"agree": 1, "disagree": 0}}, "all methods": {"on_each_member's_sign": {"agree": 2, "disagree": 0}, "on_each_pair's_order": {"agree": 1, "disagree": 0}}, "HSE06-D3(BJ) against r²SCAN+rVV10": {"on_each_member's_sign": {"agree": 2, "disagree": 0}, "on_each_pair's_order": {"agree": 1, "disagree": 0}, "mean_difference": 0.135, "mean_absolute_difference_as_percent_of_the_mean_size": 7.0, "mean_absolute_difference_in_changes_between_members_as_percent_of_their_mean_size": 8.3}, "rev-vdW-DF2 against r²SCAN+rVV10": {"on_each_member's_sign": {"agree": 2, "disagree": 0}, "on_each_pair's_order": {"agree": 1, "disagree": 0}, "mean_difference": 0.445, "mean_absolute_difference_as_percent_of_the_mean_size": 23.1, "mean_absolute_difference_in_changes_between_members_as_percent_of_their_mean_size": 41.7}, "ωB97M-V against r²SCAN+rVV10": {"on_each_member's_sign": {"agree": 2, "disagree": 0}, "on_each_pair's_order": {"agree": 1, "disagree": 0}, "mean_difference": 0.0, "mean_absolute_difference_as_percent_of_the_mean_size": 1.0, "mean_absolute_difference_in_changes_between_members_as_percent_of_their_mean_size": 33.3}, "RPBE against r²SCAN+rVV10": {"on_each_member's_sign": {"agree": 2, "disagree": 0}, "on_each_pair's_order": {"agree": 1, "disagree": 0}, "mean_difference": 1.79, "mean_absolute_difference_as_percent_of_the_mean_size": 93.0, "mean_absolute_difference_in_changes_between_members_as_percent_of_their_mean_size": 25.0}}}, {"quantity": "the reaction energy, in eV", "methods_and_checks": ["A model of a step in thermal atomic layer etching. Materials and reagents are varied systematically, so this pair needn't be a known or workable etch. A star marks what is bound to the surface. Each gas is the one written molecule, though some would condense or form dimers, as those of Al and Ga do strongly. Plane-wave PAW DFT on slabs in the DFT code, with no zero-point terms. A learned potential proposed the structures, r²SCAN+rVV10 converged them, and any other method is a single point on those. This sort missed our check against the temperatures at which chlorosilanes begin to exchange Cl for F on fluoride powders, which tests only an order. Over 14 cases, the path's highest point over the free reagent in r²SCAN+rVV10 put 16 of 22 like pairs (73%) in the measured order, where the mark was 75% and chance gives 50%. No other reagent or sort of surface was tested. Si(CH₃)₄, which doesn't react, lay above SiCl₄ on 5 of the 5 fluorides that have both values, where the mark was 5 of 6. No single step's measured barrier was found. RPBE has no dispersion term, so can put a state that dispersion binds, as it does a large adsorbed molecule, far too high. The methods' agreement is therefore also counted without it. A search with twice the effort and another seed led DFT to a highest saddle or a product over 0.1 eV lower in 8 of 28 repeated cases (by up to 1.19 eV), and to another sort of outcome in 3. On bare oxides alone, it found a lower one in 4 of 7. "], "members": [{"member": "AlCl(CH₃)₂", "note": "F* + AlCl(CH₃)₂ → Cl* + AlF(CH₃)₂. The surfaces before and after are each in the lowest form that was found with the ligand on that atom, and not the path's own. Any moves count from a rebuilt surface, 0.06 eV below the prepared one in r²SCAN+rVV10, in which the Zr atom has 6 F as neighbours. r²SCAN+rVV10 chose those forms, and in rev-vdW-DF2, RPBE and HSE06-D3(BJ) the path's own starting surface is lower, and in RPBE the path's own product is lower. Its own record lists a doubt.", "r²SCAN+rVV10": 0.04, "rev-vdW-DF2": 0.04, "RPBE": 0.12, "HSE06-D3(BJ)": 0.04, "ωB97M-V": 0.07}, {"member": "AlCl₃", "note": "F* + AlCl₃ → Cl* + AlFCl₂. The surfaces before and after are each in the lowest form that was found with the ligand on that atom, and not the path's own. Any moves count from a rebuilt surface, 0.06 eV below the prepared one in r²SCAN+rVV10, in which the Zr atom has 6 F as neighbours. r²SCAN+rVV10 chose those forms, and in rev-vdW-DF2, RPBE and HSE06-D3(BJ) the path's own starting surface is lower, and in rev-vdW-DF2, RPBE and HSE06-D3(BJ) the path's own product is lower.", "r²SCAN+rVV10": 0.02, "rev-vdW-DF2": 0.03, "RPBE": 0.11, "HSE06-D3(BJ)": 0.03, "ωB97M-V": 0.05}], "agreement": {"margin": 0.03, "all methods but RPBE": {"on_each_member's_sign": {"agree": 1, "disagree": 0, "too_close_to_tell": 1}, "on_each_pair's_order": {"agree": 0, "disagree": 0, "too_close_to_tell": 1}}, "all methods": {"on_each_member's_sign": {"agree": 1, "disagree": 0, "too_close_to_tell": 1}, "on_each_pair's_order": {"agree": 0, "disagree": 0, "too_close_to_tell": 1}}, "rev-vdW-DF2 against r²SCAN+rVV10": {"on_each_member's_sign": {"agree": 1, "disagree": 0, "too_close_to_tell": 1}, "on_each_pair's_order": {"agree": 0, "disagree": 0, "too_close_to_tell": 1}, "mean_difference": 0.005, "mean_absolute_difference_as_percent_of_the_mean_size": null, "mean_absolute_difference_in_changes_between_members_as_percent_of_their_mean_size": null}, "HSE06-D3(BJ) against r²SCAN+rVV10": {"on_each_member's_sign": {"agree": 1, "disagree": 0, "too_close_to_tell": 1}, "on_each_pair's_order": {"agree": 0, "disagree": 0, "too_close_to_tell": 1}, "mean_difference": 0.005, "mean_absolute_difference_as_percent_of_the_mean_size": null, "mean_absolute_difference_in_changes_between_members_as_percent_of_their_mean_size": null}, "ωB97M-V against r²SCAN+rVV10": {"on_each_member's_sign": {"agree": 1, "disagree": 0, "too_close_to_tell": 1}, "on_each_pair's_order": {"agree": 0, "disagree": 0, "too_close_to_tell": 1}, "mean_difference": 0.03, "mean_absolute_difference_as_percent_of_the_mean_size": null, "mean_absolute_difference_in_changes_between_members_as_percent_of_their_mean_size": null}, "RPBE against r²SCAN+rVV10": {"on_each_member's_sign": {"agree": 1, "disagree": 0, "too_close_to_tell": 1}, "on_each_pair's_order": {"agree": 0, "disagree": 0, "too_close_to_tell": 1}, "mean_difference": 0.085, "mean_absolute_difference_as_percent_of_the_mean_size": null, "mean_absolute_difference_in_changes_between_members_as_percent_of_their_mean_size": null}}}]}